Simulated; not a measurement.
{"formula": "La3Zn4Sn2", "space_group": "C2/m", "property": "relaxed structure and formation energy", "method": {"name": "r²SCAN", "program": "dft", "known_error": "On alloys and other crystals with few anions or none in our tests, it missed measured formation enthalpies by 0.05 eV per atom and volumes by 1.5% on average. Its competing phases and elements may have used any of our builds. Put on one zero, their energies agreed within 0.13 meV per atom in nine of ten, but about one magnetic run in fifty ended in another state."}, "notes": ["A learned potential took the relaxation's first steps, and DFT finished it. No distortion of lower symmetry was looked for, except any that an order of spins or orbitals brings, so the crystal may be unstable against one.", "The values with spin–orbit coupling rest on a further run, with no atom moved. All the others leave it out.", "The hull is built from a list of measured and predicted phases of these elements, in the same method. Most of those were relaxed by a learned potential and then loosely by DFT, which in a few left the potential's cell as it was.", "The states at the Fermi level are averaged over about 0.1 eV.", "A label such as La1 counts that element's sites, in the structure's order.", "The formation energy is relative to double hcp La, hcp Zn and grey Sn.", "Our list of phases has no other structure of this formula, so none was compared.", "r²SCAN puts grey tin, the reference for Sn, about 0.1 eV per atom too far below white tin, the metal (against the real difference in Mehl et al., arXiv:2010.07168). So a metal's formation energy can be about 0.1 eV too high for each Sn atom, as our fit to measured intermetallics also finds, with a wide scatter. That changes its energy above the hull only where elemental Sn is a competing phase."], "values": {"formation_energy_eV_per_atom": -0.624, "energy_above_hull_meV_per_atom": 24, "cohesive_energy_eV_per_atom": 3.31, "band_gap_eV": 0.0, "states_at_fermi_level_per_eV_per_atom": 0.45, "unenhanced_sommerfeld_coefficient_mJ_per_K2_per_mol_of_atoms": 1.06, "density_g_per_cm3": 6.65, "volume_Å3_per_atom": 25.41, "magnetic_order": "none", "formation_energy_with_spin_orbit_eV_per_atom": -0.626, "band_gap_with_spin_orbit_eV": 0.0, "states_at_fermi_level_with_spin_orbit_per_eV_per_atom": 0.45, "dimensions_of_bonding": 3, "is_polar": false, "nearest_neighbours_Å": {"Zn–Zn": 2.53, "Zn–Sn": 2.73, "La–Zn": 3.17}, "neighbours": {"La1": "8 Zn (2 at 3.17, 2 at 3.23 and 4 at 3.60 Å) and 4 Sn at 3.36 Å", "La2": "8 Zn at 3.17 to 3.68 Å and 4 Sn (3 at 3.35 and 1 at 3.47 Å)", "Zn1": "1 Zn at 2.53 Å, 2 Sn at 2.73 Å and 6 La at 3.17 to 3.68 Å [1 more Zn at 3.63 Å]", "Zn2": "2 Zn at 2.57 Å, 1 Sn at 2.76 Å and 6 La at 3.17 to 3.60 Å", "Sn": "3 Zn (2 at 2.73 and 1 at 2.76 Å) and 6 La (3 at 3.35, 2 at 3.36 and 1 at 3.47 Å)"}, "lowest_mixture_of_other_formulas": [{"formula": "LaZn4", "space_group": "Cmcm", "share_of_atoms": 0.397, "formation_energy_eV_per_atom": -0.372, "structure_is_from": "the Materials Project"}, {"formula": "LaZnSn", "space_group": "P6_3/mmc", "share_of_atoms": 0.381, "formation_energy_eV_per_atom": -0.77, "structure_is_from": "the Materials Project"}, {"formula": "La4Sn3", "space_group": "I-43d", "share_of_atoms": 0.222, "formation_energy_eV_per_atom": -0.931, "structure_is_by_analogy": true}], "energy_above_that_mixture_meV_per_atom": 24}, "structure": {"cell": {"a": 11.693, "b": 4.558, "c": 8.917, "beta": 105.76}, "sites": [["La", "2a", 0, 0, 0], ["La", "4i", 0.3312, 0, 0.334], ["Zn", "4i", 0.0247, 0, 0.3701], ["Zn", "4i", 0.2534, 0, 0.935], ["Sn", "4i", 0.3867, 0, 0.7233]], "relaxed_in": "r²SCAN", "before_relaxation": {"source": "a calculated one from the Alexandria database", "space_group": "C2/m", "cell": {"a": 11.576, "b": 4.634, "c": 8.963, "beta": 107.71}, "sites": [["La", "2a", 0, 0, 0], ["La", "4i", 0.3309, 0, 0.3332], ["Zn", "4i", 0.0243, 0, 0.3695], ["Zn", "4i", 0.2552, 0, 0.9358], ["Sn", "4i", 0.3876, 0, 0.7235]]}}, "notes_on_the_results": {"notes": ["No lower state came from starting with parallel or opposed spins. The first, coarse run had moments, which died in the relaxation."]}, "run_times": {"relaxation_and_ground_state": ["The learned potential PET-MAD, first guess at the structure, which DFT may not use (9 atoms): 11 s on 4 vCPUs (AMD EPYC).", "r²SCAN single point, 3 runs (9 atoms): from 10 s (162 k-points, light settings) to 17 s (50 k-points, spin-polarised) on 4 vCPUs (AMD EPYC), summing to 39 s.", "r²SCAN single point, 9 runs: from 9 s (9 atoms, 162 k-points, spin-polarised, light settings) to 21 s (18 atoms, 96 k-points, spin-polarised, light settings) on 16 vCPUs (AMD EPYC), summing to 2.1 min.", "r²SCAN relaxation, 2 runs (9 atoms, 192 k-points, spin-polarised, 6 steps): 24 to 28 s each on 16 vCPUs (AMD EPYC).", "r²SCAN single point with band energies (9 atoms, 240 k-points, bands at 282 k-points): 22 s on 16 vCPUs (AMD EPYC).", "r²SCAN single point with density of states (9 atoms, 100 k-points, 800-point k-mesh for the density of states): 14 s on 16 vCPUs (AMD EPYC).", "r²SCAN+SOC single point with density of states (9 atoms, 100 k-points, 800-point k-mesh for the density of states): 48 s on 16 vCPUs (AMD EPYC).", "Together these used 73 vCPU-minutes."]}}